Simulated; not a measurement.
{"formula": "Ca2CrO3(PO4)", "space_group": "Cm", "property": "band gap", "method": {"name": "HSE06, without phonons or spin–orbit coupling", "program": "dft", "known_error": "In our tests on 44 magnetic insulators of 3d metals, HSE06 missed the measured gap, mostly an edge of absorption, by 0.7 eV on average, and was usually too wide."}, "notes": ["The least direct gap is taken within one spin.", "HSE06's band edges were sought on its k-mesh, at points where the ground state's bands lie at or near their edges, and where its own levels pointed to a narrower gap. So a place that symmetry doesn't fix is usually taken from those bands, and is only rough.", "Coordinates of k are in the reciprocal axes of the conventional cell.", "The remaining notes are on the crystal's structure and ground state.", "r²SCAN+U can choose the wrong magnetic order, or give one to a crystal that really has none."], "caution": "The crystal's structure or ground state is in some doubt; see the notes after the results.", "structure": {"cell": {"a": 7.051, "b": 9.156, "c": 4.79, "beta": 101.15}, "sites": [["Ca", "4b", 0, 0.1958, 0], ["Cr", "2a", 0.2874, 0, 0.5829], ["P", "2a", 0.7276, 0, 0.4124], ["O", "2a", 0.1395, 0, 0.2708], ["O", "2a", 0.5249, 0, 0.5069], ["O", "2a", 0.8782, 0, 0.6884], ["O", "4b", 0.2375, 0.3616, 0.2355], ["O", "4b", 0.2663, 0.148, 0.7811]], "relaxed_in": "r²SCAN+U (U = 1 eV on Cr)", "starting_structure": "a calculated one from the Open Quantum Materials Database"}, "values": {"band_gap_eV": 2.34, "gap_type": "indirect", "valence_top_at": "zone-boundary point k = (0, 1, 0)", "conduction_bottom_at": "near k = (0.39, 0, 0.01)", "least_direct_gap_eV": 2.44, "least_direct_gap_at": "zone-boundary point k = (0, 1, 0)", "sizes_of_the_largest_moments_within_atomic_spheres_μB": {"Cr": 0.77}}, "ground_state": {"method": "r²SCAN+U", "program": "dft", "energy_above_hull_meV_per_atom": 98, "band_gap_eV": 0.61, "magnetic_order": "ferromagnetic", "kind_of_order_is_decided_in_this_method": false}, "notes_on_the_results": {"notes": ["Both edges belong to the majority spin.", "The remaining notes are on the crystal's structure and ground state.", "The magnetic order is undecided, since the lowest states are too close to rank with confidence.", "The gap depends on the order: in r²SCAN+U and on the same k-points, another state, with opposed spins and no net moment, has a gap that is 0.24 eV wider."]}, "run_times": {"this_property": ["HSE06 single point with band energies (11 atoms, 54 k-points, bands at 6 k-points, spin-polarised): 34 s on 16 vCPUs (AMD EPYC)."]}}